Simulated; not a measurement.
{"formula": "FeRh4Zn2Ge", "space_group": "P4/mmm", "property": "magnetic moments under pressure", "method": {"name": "r²SCAN, from cells of slightly less and more volume with the shape and atoms relaxed, at 0 K", "program": "dft", "known_error": "In our tests of r²SCAN on three strongly magnetic metals, the net moment's fall with pressure was within 12% of the measured one in two of them, but three times too small in YFe₂, and in 29 crystals whose d ln m/d ln V was 1 or more, another meta-GGA found no magnetic order in half, and typically differed by a factor of two in the rest."}, "notes": ["The remaining notes are on the crystal's structure and ground state.", "r²SCAN puts the magnetic metals Cr, Fe and Co too low in energy beside many of their compounds, so one that has been made can seem unstable, most of all where that element is among its competing phases.", "r²SCAN can give a metal moments that are too large, or that the real one lacks, and can choose the wrong order."], "structure": {"cell": {"a": 4.222, "c": 5.976}, "sites": [["Fe", "1a", 0, 0, 0], ["Rh", "4i", 0, 0.5, 0.2545], ["Zn", "1b", 0, 0, 0.5], ["Zn", "1c", 0.5, 0.5, 0], ["Ge", "1d", 0.5, 0.5, 0.5]], "relaxed_in": "r²SCAN", "starting_structure": "a calculated one from the Open Quantum Materials Database"}, "values": {"log_moment_slope_with_log_volume": 0.35, "hydrostatic_bulk_modulus_GPa": 212}, "ground_state": {"method": "r²SCAN", "program": "dft", "energy_above_hull_meV_per_atom": 2, "magnetic_order": "ferromagnetic"}, "notes_on_the_results": {"notes": ["With 2% less and more volume (steps of 0.02 in ln V), and the shape and atoms relaxed, in the same magnetic order, the pressure changes by +4.45 and −4.03 GPa, which is a bulk modulus of 212 GPa. Each 1% of volume changes a by 0.33% and c by 0.34%.", "The integral of the spin density's size, which is 0.65 μB per atom, changes by −0.71% when squeezed and by +0.70% when stretched, so d ln m/d ln V is 0.35. The net moment changes by −0.021 and +0.020 μB per formula unit."]}, "run_times": {"this_property": ["r²SCAN relaxation in a fixed cell, 5 runs (8 atoms, 810 k-points, spin-polarised): from 10 s (1 step) to 18 s (3 steps) on 16 vCPUs (AMD EPYC), summing to 70 s."]}}